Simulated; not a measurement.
{"formula": "Sr5(AsO4)3F", "space_group": "P6_3/m", "property": "surface energy and band edges", "of": {"face": "(0 0 0 1)", "termination": "half a plane of Sr, with 3 O at 0.51 Å beneath it as cut"}, "method": {"name": "r²SCAN on a slab, with HSE06 for the band edges that are marked so", "program": "dft", "known_error": "In our tests on ten faces, ionisation energies were on average 0.4 eV off in HSE06 and 0.8 in r²SCAN, and up to 1.1 and 1.7 too low (MgO), and seven faces' affinities 0.3 and 0.4 eV off on average, and up to 0.9 and 1.2; the surface energy is untested."}, "notes": ["The band edges are the crystal's own, and leave out the face's states in the gap.", "The cut leaves half of one plane on each side, and a face that ends in a whole plane can have very different values.", "The cut breaks 13.9 Sr–O (2.51 to 2.56 Å) bonds per nm², for the two new faces together.", "The slab is bare and stoichiometric. A learned potential (PET-OMat) chose its cut and starting positions, from which r²SCAN relaxed it, with its middle held. A reconstruction may have been missed.", "The remaining notes are on the crystal's structure and ground state.", "The gap in r²SCAN is typically 20 to 30% too narrow, by our tests."], "values": {"surface_energy_J_per_m2": 0.63, "ionisation_energy_eV": 6.17, "electron_affinity_eV": 1.22, "ionisation_energy_hse06_eV": 7.0, "electron_affinity_hse06_eV": 0.9, "gap_at_face_eV": 4.79, "filled_surface_states_above_valence_top_eV": 0.15, "tensile_surface_stress_averaged_over_directions_N_per_m": 0.3, "outer_atoms_move_out_from_slab_middle_A": {"Sr": -0.27}}, "structure": {"cell": {"a": 10, "c": 7.423}, "sites": [["Sr", "4f", "1/3", "2/3", 0.0008], ["Sr", "6h", 0.0104, 0.25, 0.25], ["As", "6h", 0.3997, 0.3684, 0.25], ["O", "6h", 0.1624, 0.6776, 0.25], ["O", "6h", 0.5299, 0.1251, 0.25], ["O", "12i", 0.0914, 0.3433, 0.5675], ["F", "2a", 0, 0, 0.25]], "relaxed_in": "r²SCAN", "starting_structure": "a measured one from the Crystallography Open Database", "slab": {"atoms": 126, "thickness_A": 22.3, "surface_cell": {"a": 10.0, "b": 10.0, "gamma": 120.0}}}, "ground_state": {"method": "r²SCAN", "program": "dft", "energy_above_hull_meV_per_atom": 0, "magnetic_order": "none"}, "run_times": {"this_property": ["The learned potential PET-OMat, first guess at the structure, which DFT may not use (42 atoms): 14 s on 4 vCPUs (Intel Xeon).", "The learned potential PET-OMat, screening and relaxations of candidate slabs, 4 runs: from 3.3 min (at most 128 atoms, 1 face) to 15 min (at most 200 atoms, 6 faces) on 16 vCPUs, summing to 35 min.", "r²SCAN relaxation in a fixed cell, 5 runs (cell with vacuum): from 46 s (84 atoms, 4 k-points, 5 steps) to 3.6 min (126 atoms, 4 k-points, 7 steps) on 16 vCPUs (Intel Xeon), summing to 8.3 min.", "r²SCAN single point, 7 runs (cell with vacuum): from 13 s (84 atoms, 4 k-points) to 2.5 min (126 atoms, 6 k-points) on 16 vCPUs, summing to 8.4 min.", "r²SCAN single point, 3 runs (42 atoms): from 55 s to 1.8 min (both of those: 30 k-points) on 4 vCPUs (Intel Xeon), summing to 4.3 min.", "r²SCAN single point with band energies, 2 runs (126 atoms, cell with vacuum): 92 s (9 k-points, bands at 6 k-points) and 3.4 min (6 k-points, bands at 14 k-points) on 16 vCPUs (Intel Xeon).", "r²SCAN single point with band energies, 2 runs (42 atoms, bands at 1 k-point): 52 s (12 k-points) and 76 s (3×3×3 k-mesh) on 4 vCPUs (Intel Xeon).", "HSE06 single point with band energies (42 atoms, 12 k-points, bands at 1 k-point): 37 s on 16 vCPUs (Intel Xeon).", "HSE06 single point, 2 runs (84 atoms, cell with vacuum): 2.0 min (4 k-points) and 2.1 min (2 k-points) on 16 vCPUs (Intel Xeon).", "Together these used 17 vCPU-hours.", "These runs were for 3 cuts of its faces together."]}}